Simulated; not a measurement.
{"formula": "CaScAl4", "space_group": "F-43m", "property": "electric field gradients and quadrupole couplings", "method": {"name": "r²SCAN", "program": "dft", "known_error": "In our tests on 74 crystals, 83 quadrupole couplings of various elements lay typically 10% from the measured ones, and within 25% four times in five, though small ones can be far off."}, "notes": ["The gradients are for atoms at rest. Vzz is the tensor's principal value of largest size. A coupling is the size of eQVzz/h, for the isotope's tabulated quadrupole moment Q (Stone, IAEA, INDC(NDS)-0833, 2021)."], "structure": {"cell": {"a": 7.761}, "sites": [["Ca", "4a", 0, 0, 0], ["Sc", "4c", 0.25, 0.25, 0.25], ["Al", "16e", 0.6246, 0.6246, 0.6246]], "relaxed_in": "r²SCAN", "starting_structure": "a calculated one from the Alexandria database"}, "values": {"sites": {"Ca": {"Vzz_1e21_V_per_m2": 0.0}, "Sc": {"Vzz_1e21_V_per_m2": 0.0}, "Al": {"Vzz_1e21_V_per_m2": 0.65, "asymmetry": 0.0, "Vzz_axis": "along ⟨111⟩", "isotope": "27Al", "quadrupole_coupling_size_MHz": 2.31, "highest_NQR_line_MHz": 0.694}}}, "ground_state": {"method": "r²SCAN", "program": "dft", "energy_above_hull_meV_per_atom": 45, "magnetic_order": "none"}, "notes_on_the_results": {"notes": ["Among the atoms of Al, Vzz lies along 4 different directions.", "By Löwdin's projections, Al's p orbital along the axis of Vzz holds 0.67 electrons, and the two across it 0.86 each on average. These counts move charge from anions to cations, so they compare only between sites with like neighbours, and to about 0.03 electron. In our tests an imbalance of under 0.2 electron followed the gradient poorly."]}, "run_times": {"this_property": ["r²SCAN single point with electric field gradients, 2 runs (6 atoms): 8 s (12×12×12 k-mesh) and 9 s (15×15×15 k-mesh) on 4 vCPUs (AMD EPYC).", "r²SCAN single point (6 atoms, 9×9×9 k-mesh): 5 s on 4 vCPUs (AMD EPYC).", "Together these used 88 vCPU-seconds."]}}